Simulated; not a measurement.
{"formula": "SrCaNBr", "space_group": "R3m", "property": "spin–orbit splittings at the band edges", "method": {"name": "r²SCAN with spin–orbit coupling", "program": "dft", "known_error": "In our tests on 11 semiconductors with no atom heavier than tellurium, r²SCAN's split-off energies were typically 5% under the measured ones (in Carrier and Wei, arXiv:cond-mat/0403409), while its gaps are usually too narrow, and its spin splittings have had only one test against measurement (Sakano et al., arXiv:1205.3005)."}, "notes": ["The bands, and so the gap, were made self-consistent with spin–orbit coupling, with no atom moved.", "Coordinates of k are in the reciprocal axes of the conventional cell.", "The remaining notes are on the crystal's structure and ground state.", "The gap in r²SCAN is typically 20 to 30% too narrow, by our tests."], "structure": {"cell": {"a": 3.813, "c": 21.323}, "sites": [["Sr", "3a", 0, 0, 0], ["Ca", "3a", 0, 0, 0.4529], ["N", "3a", 0, 0, 0.7305], ["Br", "3a", 0, 0, 0.2221]], "relaxed_in": "r²SCAN", "starting_structure": "a calculated one from the Open Quantum Materials Database"}, "values": {"r²SCAN_gap_without_the_coupling_eV": 2.52, "r²SCAN_gap_with_the_coupling_eV": 2.51, "valence_top_at": "zone-boundary point k = (0, 0.5, 1)", "conduction_bottom_at": "zone-boundary point k = (0, 0.5, 1)", "valence_spin_splitting_meV": 0, "valence_spin_splitting_coefficient_α_eV_Å": "under 0.05", "conduction_spin_splitting_meV": 0, "conduction_spin_splitting_coefficient_α_eV_Å": "under 0.05"}, "ground_state": {"method": "r²SCAN", "program": "dft", "energy_above_hull_meV_per_atom": 16, "magnetic_order": "none"}, "notes_on_the_results": {"notes": ["Without the coupling, neither edge is a threefold level that lies clear of the other bands, so no split-off energy is given.", "Spins at the valence edge: the band's two branches lie within 1 meV of each other. Near the zone-boundary point k = (0, 0.5, 1) they have no splitting that is linear in k, or one with a coefficient under 0.05 eV Å. The fit gives about 0.041, which is too small to be resolved here.", "Spins at the conduction edge: the band's two branches lie within 1 meV of each other. Near the zone-boundary point k = (0, 0.5, 1) they have no splitting that is linear in k, or one with a coefficient under 0.05 eV Å. The fit gives about 0.006, which is too small to be resolved here."]}, "run_times": {"this_property": ["r²SCAN+SOC single point with band energies (4 atoms, 108 k-points, with a search for the band edges over many further k-points): 4 s on 16 vCPUs (AMD EPYC)."]}}